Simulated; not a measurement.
{"formula": "Sr3Ag4Ge4", "space_group": "Immm", "property": "plasma frequency and Fermi velocity", "method": {"name": "r²SCAN", "program": "The DFT code and BoltzTraP2 26.3.1", "known_error": "In our tests on 28 metals, its plasma frequencies missed the measured ones by 13% in the median and were mostly too high, most of all in the magnets Fe and FeSn, at 1.7 and 2.6 times the measured."}, "notes": ["BoltzTraP2 interpolated the bands from 972 irreducible k-points. The sums over the Fermi surface are at 300 K, without spin–orbit coupling. The plasma frequency is Drude's, unscreened. All electrons are taken to have one mean free path λ, which isn't calculated. Correlations that make electrons heavier are left out."], "structure": {"cell": {"a": 4.459, "b": 4.496, "c": 26.175}, "sites": [["Sr", "2a", 0, 0, 0], ["Sr", "4j", 0.5, 0, 0.3505], ["Ag", "4i", 0, 0, 0.2505], ["Ag", "4j", 0.5, 0, 0.096], ["Ge", "4i", 0, 0, 0.4532], ["Ge", "4j", 0.5, 0, 0.1946]], "relaxed_in": "r²SCAN", "starting_structure": "a calculated one from the Open Quantum Materials Database"}, "values": {"plasma_frequency_eV": 4.01, "rms_fermi_velocity_1e5_m_per_s": 6.11, "resistivity_times_mean_free_path_1e-16_ohm_m2": 19.3, "lowest_plasma_frequency_eV": 3.83, "highest_plasma_frequency_eV": 4.22, "resistivity_times_mean_free_path_along_best_axis_1e-16_ohm_m2": 17.6, "resistivity_times_mean_free_path_along_worst_axis_1e-16_ohm_m2": 23.8}, "ground_state": {"method": "r²SCAN", "program": "dft", "energy_above_hull_meV_per_atom": 49, "magnetic_order": "none"}, "notes_on_the_results": {"notes": ["The plasma frequency is 4.22 eV along b, 3.96 along a and 3.83 along c, with a root mean square of 4.01. On their own k-mesh, these sums have 0.39 states per eV and atom at the Fermi level.", "The resistivity times λ is 17.6 × 10⁻¹⁶ Ω m² along a, 17.7 along b and 23.8 along c, with a harmonic mean of 19.3."]}, "run_times": {"this_property": ["r²SCAN single point with band energies, 7 runs (11 atoms, 200 k-points): from 15 s (bands at 157 k-points) to 38 s (bands at 320 k-points) on 16 vCPUs (AMD EPYC), summing to 3.2 min.", "BoltzTraP2, band interpolation and Boltzmann transport, 4 runs (11 atoms, 7 bands): from 5 s (67 irreducible k-points) to 10 s (972 irreducible k-points) on 4 vCPUs (AMD EPYC), summing to 28 s.", "Together these used 53 vCPU-minutes."]}}